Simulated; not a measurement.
{"reaction": "Fe(acac)2 → Fe(acac) + acac", "what": "Loss of acac from bis(acetylacetonato)iron as a radical, in the gas", "ligands": {"acac": "acetylacetonato"}, "about": "Each species is calculated as one uncharged molecule in vacuum, in its lowest form found, whatever its form in a real solid, liquid or vapour. Molecules are chosen to fill series, and some have never been made.", "series": ["Loss of acac from M(acac)2 as a radical, in the gas", "Loss of X from FeX2 as a radical, in the gas"], "method": {"program": "The DFT code, in Gaussian basis sets, with all electrons and scalar relativity (X2C).", "structures": "Shapes, conformers and spins were searched with the learned potential OrbMol-v2. The lowest few of each spin were then relaxed in PBE0-D3(BJ), which also gave the harmonic vibrations. That used x2c-TZVPPall on C and H, and the energies' basis on other atoms.", "energies": "Single points on those structures, each with a search for lower electronic states, in x2c-TZVPPall (quadruple zeta from K on) with added diffuse functions, and with no counterpoise correction. Open shells are unrestricted, and so is a singlet where that lowers it. Each species has the spin that is lowest in ωB97M-V, which is the main method. ωB97M(2) is a double hybrid. Its second-order term can fail badly for a partly filled d shell, above all in the first row.", "thermal_terms": "An ideal gas at 1 bar, of rigid rotors with PBE0-D3(BJ)'s unscaled harmonic vibrations. The entropy of modes under about 100 cm⁻¹ is damped by Grimme's formula. Only one conformer counts, so entropies and free energies of floppy molecules are rough. All the methods share these terms, and the spin–orbit shift.", "charges_and_bond_orders": "Intrinsic charges and spin populations come from the DFT code's own form of intrinsic atomic orbitals, and bond orders are Wiberg–Mayer indices in similar orbitals.", "spin_orbit_coupling": "Only degenerate radicals' first-order lowering is counted, from their PBE0 orbitals, or for a free atom from the DFT code's built-in PBE atom."}, "check_against_measurements": "This reaction counts as unchecked, as the check had too few cases like it. On 30 measured transition metals' bond enthalpies (nearly all to F, Cl or methyl, and none of them to Zr or Hf), ωB97M-V is off by a mean of 18 kJ/mol (4.8%), and passes the marks that were set beforehand.", "check_of_the_search": "Of 139 random reactions that were searched again, with 2.5 times the effort and other random starts, 0 of 263 species and 2 of 32 saddles came out over 4 kJ/mol lower. The largest fall in a barrier was 41 kJ/mol (13%). The reaction enthalpies moved by a mean of 0.1 kJ/mol (0.04%). That leaves out 1 whose repeat hadn't ended.", "doubts": ["Some of these results are doubtful; see the notes after them."], "products_less_reactants": {"enthalpy_at_298_K_kJ_per_mol": {"ωB97M-V": 471.3, "PBE0-D3(BJ)": 486.5, "r²SCAN-D4": 491.0, "ωB97M(2)": 476.2}, "agreement": "The 4 values agree on its sign. They span 20 kJ/mol, or 4% of ωB97M-V's.", "its_parts_kJ_per_mol": {"ωB97M-V electronic energy": 481.8, "spin–orbit shift": 0.0, "PBE0-D3(BJ) zero-point energy": -11.5, "heating to 298 K": 0.9}, "PBE0-D3(BJ)_entropy_at_298_K_J_per_mol_K": 209, "ωB97M-V_Gibbs_energy_at_1_bar_kJ_per_mol": {"298 K": 409, "500 K": 365, "700 K": 322}, "D3(BJ)_dispersion's_part_of_PBE0's_value_kJ_per_mol": 10.9}, "the_broken_bond_in_PBE0-D3(BJ)": {"ligand": "acac", "binds": "by 2 of its 2 possible donor atoms", "distances_Å": {"Fe–O": [1.953, 1.953]}, "sum_of_those_bonds'_orders": 0.63, "ligand's_intrinsic_charge_e": -0.7, "ligand's_Bader_charge_e": -0.76, "electronic_energy_to_part_the_unrelaxed_fragments_kJ_per_mol": 567, "their_relaxation_afterwards_kJ_per_mol": {"the rest": -12, "the ligand": -58}}, "ceilings_on_the_rate": {"method": "A rough ceiling, as no path was searched: the equilibrium constant, times the rate at which the two products would rejoin if every collision of hard spheres 5 Å across did so, and at most kT/h. A barrier to rejoining, a change of spin or the need to line up makes the real rate lower, perhaps by powers of ten. It's the forward rate alone, in the high-pressure limit, so a small molecule at a reactor's pressure can be far slower, and a surface far faster. The rates aren't checked against measurements, and an error of 10 kJ/mol changes one 8-fold at 300 °C. The methods share their entropies, whose error can be tenfold too, and isn't in the spread.", "200 °C": {"log10_of_the_rate_per_s": {"ωB97M-V": -31.3, "PBE0-D3(BJ)": -32.9, "r²SCAN-D4": -33.4, "ωB97M(2)": -31.8}, "spread_across_methods_in_powers_of_ten": 2.2, "in_ωB97M-V": {"set_by": "the products' parting", "ΔH_kJ_per_mol": 470, "log10_of_the_prefactor_of_exp(−ΔH/RT)_per_s": 20.6}}, "300 °C": {"log10_of_the_rate_per_s": {"ωB97M-V": -22.2, "PBE0-D3(BJ)": -23.6, "r²SCAN-D4": -24.0, "ωB97M(2)": -22.6}, "spread_across_methods_in_powers_of_ten": 1.8, "in_ωB97M-V": {"set_by": "the products' parting", "ΔH_kJ_per_mol": 469, "log10_of_the_prefactor_of_exp(−ΔH/RT)_per_s": 20.5}}, "400 °C": {"log10_of_the_rate_per_s": {"ωB97M-V": -15.8, "PBE0-D3(BJ)": -17.0, "r²SCAN-D4": -17.3, "ωB97M(2)": -16.2}, "spread_across_methods_in_powers_of_ten": 1.5, "in_ωB97M-V": {"set_by": "the products' parting", "ΔH_kJ_per_mol": 467, "log10_of_the_prefactor_of_exp(−ΔH/RT)_per_s": 20.5}}}, "species": [{"species": "Fe(acac)2", "name": "bis(acetylacetonato)iron", "formula": "C10H14FeO4", "spin": "quintet", "⟨S²⟩_in_ωB97M-V": 6.018, "spins_tried": ["singlet", "triplet", "quintet"], "electronic_energies_of_other_low_spins_over_this_one_kJ_per_mol": {"triplet": {"ωB97M-V": 50.8, "PBE0-D3(BJ)": 73.1, "r²SCAN-D4": 42.9, "ωB97M(2)": 29.8}}, "starts_relaxed": {"by the learned potential": 46, "by DFT, until clearly higher": 5}, "in_PBE0-D3(BJ)": {"bonds_to_the_centre": [{"ligand": "acac", "count": 2, "binds": "by 2 of its 2 possible donor atoms", "distances_Å": {"Fe–O": [1.953, 1.953]}, "sum_of_those_bonds'_orders": 0.63, "ligand's_intrinsic_charge_e": -0.7}], "angles_degrees": {"O–Fe–O": [92, 119]}, "centre's_charge_e": {"intrinsic": 1.4, "Bader": 1.51}, "centre's_intrinsic_spin_population": 3.74, "dipole_moment_D": 0.0, "highest_filled_level_eV": -5.48, "orbital_gap_eV": 4.32, "zero_point_energy_kJ_per_mol": 592.1, "entropy_at_298_K_J_per_mol_K": 568, "strongest_harmonic_infrared_bands_[cm⁻¹,km/mol]": [[1446, 459], [1473, 141], [1500, 236], [1573, 824], [1629, 844]], "atoms_Å": "Fe 0.000 0.000 0.000; C 0.923 0.652 -4.094; C 1.107 0.616 -2.606; O 0.117 0.186 -1.941; C 2.318 1.044 -2.052; C 2.610 1.058 -0.684; C 3.950 1.542 -0.220; O 1.815 0.684 0.230; H 1.801 1.030 -4.614; H 0.062 1.279 -4.332; H 0.696 -0.354 -4.450; H 3.085 1.389 -2.730; H 3.811 2.379 0.466; H 4.443 0.746 0.342; H 4.590 1.852 -1.044; C -1.538 -3.421 1.990; C -1.413 -1.990 1.563; O -0.463 -1.738 0.762; C -2.318 -1.043 2.053; C -2.304 0.318 1.729; C -3.335 1.229 2.323; O -1.469 0.869 0.949; H -2.367 -3.580 2.677; H -1.673 -4.048 1.107; H -0.607 -3.735 2.467; H -3.084 -1.388 2.732; H -3.898 1.706 1.518; H -4.023 0.705 2.984; H -2.833 2.024 2.878"}}, {"species": "Fe(acac)", "name": "(acetylacetonato)iron", "formula": "C5H7FeO2", "spin": "quartet", "⟨S²⟩_in_ωB97M-V": 4.05, "spins_tried": ["doublet", "quartet", "sextet"], "electronic_energies_of_other_low_spins_over_this_one_kJ_per_mol": {"sextet": {"ωB97M-V": 3.2, "PBE0-D3(BJ)": -22.4, "r²SCAN-D4": -14.1, "ωB97M(2)": -7.6}}, "starts_relaxed": {"by the learned potential": 58, "by DFT, until clearly higher": 3}, "in_PBE0-D3(BJ)": {"bonds_to_the_centre": [{"ligand": "acac", "count": 1, "binds": "by 2 of its 2 possible donor atoms", "distances_Å": {"Fe–O": [1.924, 1.924]}, "sum_of_those_bonds'_orders": 0.66, "ligand's_intrinsic_charge_e": -0.66}], "angles_degrees": {"O–Fe–O": [106]}, "centre's_charge_e": {"intrinsic": 0.67, "Bader": 0.73}, "centre's_intrinsic_spin_population": 2.9, "dipole_moment_D": 2.56, "highest_filled_level_eV": -4.23, "orbital_gap_eV": 2.49, "zero_point_energy_kJ_per_mol": 295.0, "entropy_at_298_K_J_per_mol_K": 404, "strongest_harmonic_infrared_bands_[cm⁻¹,km/mol]": [[1386, 79], [1428, 535], [1488, 123], [1560, 374], [1621, 576]], "atoms_Å": "Fe 0.000 0.000 0.000; C 3.997 1.004 0.003; C 2.662 0.415 0.346; O 1.716 0.754 -0.434; C 2.576 -0.433 1.464; C 1.465 -1.107 2.002; C 1.672 -1.955 3.221; O 0.270 -1.085 1.566; H 3.916 2.093 0.012; H 4.261 0.713 -1.015; H 4.785 0.694 0.686; H 3.506 -0.590 1.992; H 2.699 -1.939 3.579; H 1.004 -1.608 4.011; H 1.384 -2.983 2.989"}}, {"species": "acac", "name": "the neutral radical of the acetylacetonato ligand", "formula": "C5H7O2", "smiles": "CC(=O)C=C(C)[O]", "spin": "doublet", "⟨S²⟩_in_ωB97M-V": 0.77}], "notes_on_the_results": {"doubts": ["In ωB97M-V, Fe(acac) is a mixture of spins (⟨S²⟩ is 4.05, against 3.75 for a pure quartet), and its energy isn't corrected for that.", "The methods disagree on the spin of Fe(acac): the sextet is lower in PBE0-D3(BJ) and r²SCAN-D4 and ωB97M(2). Every value is for the quartet."]}, "run_times": ["search over shapes, conformers and spins, with the learned potential OrbMol-v2, 3 runs (14 to 29 atoms): 49 to 255 s each on 4 vCPUs (AMD EPYC).", "PBE0-D3(BJ) relaxations and vibrations, in the DFT code (29 atoms): 4,205 s on 16 vCPUs (Intel Xeon).", "single points in four functionals, with PBE0's charges and bond orders, in the DFT code, 2 runs (29 atoms): 484 to 1,224 s each on 16 vCPUs (AMD EPYC).", "PBE0-D3(BJ) relaxations and vibrations, in the DFT code (15 atoms): 1,382 s on 8 vCPUs (AMD EPYC).", "single points in four functionals, with PBE0's charges and bond orders, in the DFT code, 2 runs (15 atoms): 819 to 840 s each on 8 vCPUs (AMD EPYC).", "PBE0-D3(BJ) relaxations and vibrations, in the DFT code (14 atoms): 62 s on 4 vCPUs (AMD EPYC).", "single points in four functionals, with PBE0's charges and bond orders, in the DFT code (14 atoms): 60 s on 4 vCPUs (AMD EPYC).", "PBE0-D3(BJ) single points of the two unrelaxed fragments, in the DFT code (15 atoms): 53 s on 8 vCPUs (AMD EPYC)."]}